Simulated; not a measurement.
{"formula": "Ca5Al", "space_group": "Pnma", "property": "electric field gradients and quadrupole couplings", "method": {"name": "r²SCAN", "program": "dft", "known_error": "These runs use the DFT code's usual PAW data, as the ground state did."}, "notes": ["The gradients are for atoms at rest. Vzz is the tensor's principal value of largest size. A coupling is the size of eQVzz/h, for the isotope's tabulated quadrupole moment Q (Stone, IAEA, INDC(NDS)-0833, 2021). A site's number counts its element's sites in the structure's order.", "The gradients are those of the magnetic state, whose order, uneven filling of the orbitals or slight distortion can give a site a gradient or an asymmetry that the structure's symmetry forbids. Where it makes a site's atoms differ, the largest is given. An NQR line leaves out the hyperfine field of that order, which would split it."], "caution": "Some of these results are doubtful; see the notes after them.", "values": {"sites": {"Ca1": {"Vzz_1e21_V_per_m2": -3.13, "asymmetry": 0.59, "isotope": "43Ca", "quadrupole_coupling_size_MHz": 3.08, "highest_NQR_line_MHz": 0.636}, "Ca2": {"Vzz_1e21_V_per_m2": 2.18, "asymmetry": 0.56, "isotope": "43Ca", "quadrupole_coupling_size_MHz": 2.15, "highest_NQR_line_MHz": 0.446}, "Ca3": {"Vzz_1e21_V_per_m2": -1.28, "asymmetry": 0.64, "isotope": "43Ca", "quadrupole_coupling_size_MHz": 1.26, "highest_NQR_line_MHz": 0.259}, "Al": {"Vzz_1e21_V_per_m2": 0.87, "asymmetry": 0.84, "Vzz_axis": "at 57° to its shortest bond (to Ca)", "isotope": "27Al", "quadrupole_coupling_size_MHz": 3.09, "highest_NQR_line_MHz": 0.839}}}, "structure": {"cell": {"a": 8.326, "b": 16.14, "c": 6.846}, "sites": [["Ca", "4c", 0.1087, 0.25, 0.1217], ["Ca", "8d", 0.037, 0.6353, 0.3442], ["Ca", "8d", 0.1824, 0.5596, 0.8565], ["Al", "4c", 0.2586, 0.25, 0.5506]], "relaxed_in": "r²SCAN", "starting_structure": "a calculated one from the Open Quantum Materials Database"}, "ground_state": {"method": "r²SCAN", "program": "dft", "energy_above_hull_meV_per_atom": null, "magnetic_order": "ferromagnetic", "kind_of_order_is_decided_in_this_method": false}, "notes_on_the_results": {"notes": ["At Ca1, Ca2 and Ca3, a coarser mesh of k-points may change the gradient by up to a quarter, or by 0.04 × 10²¹ V/m² where it is small.", "Where the asymmetry is near 1, Vzz's sign and axis say little.", "The remaining notes are on the crystal's structure and ground state.", "DFT often gives a metal weak moments that the real one lacks, so this one's may not be real.", "We don't give the energy above the hull, which is in doubt."]}, "run_times": {"this_property": ["r²SCAN single point with electric field gradients, 3 runs (24 atoms, 210 k-points, spin-polarised): 5.5 to 11 min each on 16 vCPUs (Intel Xeon), summing to 23 min.", "r²SCAN single point with electric field gradients on a coarser k-mesh as a check (24 atoms, 108 k-points, spin-polarised): 4.3 min on 16 vCPUs (Intel Xeon).", "Together these used 7.3 vCPU-hours."]}}